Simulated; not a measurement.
{"formula": "Cs3K2AuSb2", "space_group": "R-3m", "property": "refractive index and optical absorption", "method": {"name": "r²SCAN+rVV10 by independent particles, moved to HSE06's gap, without excitons, local fields, phonons or spin–orbit coupling", "program": "dft", "known_error": "In our tests on 54 crystals with direct gaps over 1.2 eV, it missed the refractive index measured below the gap by 3% on average, while Abbe numbers were about a quarter too high, and absorption near the edge was often only half the measured."}, "notes": ["The onsets share the error of HSE06's gap. In our tests on 150 semiconductors to which it gave 1 to 4 eV, HSE06 missed the measured gap by 0.3 eV on average, and was up to about 1 eV too narrow in ionic ones.", "Coordinates of k are in the reciprocal axes of the conventional cell.", "The remaining notes are on the crystal's structure and ground state.", "The gap in r²SCAN+rVV10 is typically 20 to 30% too narrow, by our tests.", "With spin–orbit coupling a gap in r²SCAN+rVV10 is usually too narrow, so it needn't be nearer the real one than the gap without."], "caution": "Some of these results are doubtful; see the notes after them.", "structure": {"cell": {"a": 6.179, "c": 29.05}, "sites": [["Cs", "3a", 0, 0, 0], ["Cs", "6c", 0, 0, 0.1386], ["K", "6c", 0, 0, 0.2852], ["Au", "3b", 0, 0, 0.5], ["Sb", "6c", 0, 0, 0.4083]], "relaxed_in": "r²SCAN+rVV10", "starting_structure": "a calculated one from the Open Quantum Materials Database"}, "values": {"refractive_index_at_long_wavelengths": 2.57, "electronic_permittivity": 6.6, "refractive_index_at_589_nm": 3.3, "refractive_index_at_589_nm_by_polarisation": {"across c": 2.93, "along c": 3.92}, "birefringence_at_long_wavelengths": 0.468, "birefringence_at_589_nm": 0.991, "abbe_number": null, "onset_of_direct_absorption_at_1_per_μm_eV": 2.01, "onset_above_band_gap_eV": 0.21, "onset_of_direct_absorption_at_10_per_μm_eV": 2.38, "direct_absorption_at_589_nm_per_μm": 4.0, "efficiency_of_an_ideal_solar_cell_0.5_μm_thick_by_direct_absorption_percent": 19.4}, "ground_state": {"method": "r²SCAN+rVV10", "program": "dft", "energy_above_hull_meV_per_atom": 0, "magnetic_order": "none"}, "notes_on_the_results": {"notes": ["Every transition is moved up by 0.34 eV, which makes the least direct gap 2.01 eV, as in HSE06. The band gap in HSE06 is 1.80 eV, and without phonons nothing is absorbed between the two.", "The transition across r²SCAN+rVV10's least direct gap, at the zone-boundary point k = (0, 0, 1.5), is allowed: its Kane energy 2|p|²/m is 1.33 eV, as a mean over polarisations (0.62 across c and 2.8 along c). Several states lie at each end, and the Kane energy is summed over those at one end.", "The polarisations' onsets lie close together: their spread, from where one reaches 1 per μm to where all do, is 0.01 eV.", "Up to 9 eV, the mean ε₂, smoothed by 0.1 eV, has peaks of 11 at 3.5 eV and 5.5 at 5.3 eV.", "Light of 589 nm lies above the direct gap, so the index there is the real part of a complex one, which we haven't tested and which can change fast with the wavelength. The mean index rises by 0.4511 from 656 to 486 nm, for an Abbe number of 5.1, which doesn't count, since the crystal absorbs at or near those wavelengths.", "Sunlight (AM1.5G) offers 19.6 mA/cm² above the band gap of 1.80 eV, of which a film 500 nm thick on a mirror, with no reflection at its front, absorbs 14.1 by direct transitions. With only the radiative loss of a perfect absorber with that gap, a film's efficiency would be 19.4%.", "Spin–orbit coupling, which is left out, narrows the least direct gap by 0.30 eV, and may move the onsets by as much. The absorption at 589 nm could then be much stronger."]}, "run_times": {"this_property": ["HSE06 single point with band energies (8 atoms, 32 k-points, bands at 2 k-points): 18 s on 16 vCPUs (AMD EPYC).", "r²SCAN+rVV10 single point with independent-particle optics (8 atoms, 64 k-points, 101 bands, k·p interpolation between the k-points): 31 s on 4 vCPUs (AMD EPYC).", "r²SCAN+rVV10 single point with independent-particle optics (8 atoms, 64 k-points, 1 k-point for the optics, 18 empty bands): 32 s on 4 vCPUs (AMD EPYC).", "Together these used 9.0 vCPU-minutes."]}}